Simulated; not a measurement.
{"material": "amorphous SiO₂/largely crystalline HfO₂ with an oxide layer of 50% Sc and 50% Y", "family": "dipole layers between amorphous silica and largely crystalline hafnia", "design": {"dopant": "Y", "codopant": "Sc", "share": 50}, "added_cations_1e14_per_cm2": {"Sc": 3.63, "Y": 3.63}, "method": "Learned potentials made this structure. NEP89 quenched the two films, and PET-MAD relaxed them, and then, with every mass set to 25 u, melted the middle of the stack at 5000 K, held it at 3200 K for 4.5 ps, cooled it to 1400 K in 9 ps and then to 100 K, and relaxed it. r²SCAN at 500 eV (PAW, Γ point, dipole correction) then relaxed it for up to 12 steps, towards 0.12 eV/Å. Atoms tagged 0 stayed where the potentials put them, and those tagged 2 moved as one body. The undoped stacks' and crystalline oxides' values were calculated beforehand in the DFT code, with the same PAW files. A threshold shift is the vacuum step of a blank, which is the same stack with a layer of HfO₂, less this stack's.", "check_against_measurements": "This method missed its check: for six elements, differences between mean shifts were 0.32 V off, where 0.25 was allowed and predicting no change gives 0.44. That supports a large change's direction, and not its size. The other quantities are unchecked. Measured with Sc alone, in other stacks: −0.05 V for a whole film of its oxide, with fixed charge taken out (Adachi et al., ECS Transactions 11(4), 157, 2007). Measured with Y alone, in other stacks: −0.14 V for 0.1 nm of its oxide, and −0.22 V for 0.7 nm (Zheng et al., IEEE Transactions on Electron Devices, 2022).", "limits": "There is no silicon channel, gate metal or fixed charge, and the layer was put at the interface by hand. The potentials have no explicit long-range electrostatics. PET-MAD's energies favour large dipoles more than r²SCAN's do, so it probably exaggerates differences between layers. The slab's free faces can set its gap. The melt's height is fixed by an assumed volume for each oxide, which the added thickness mostly repeats.", "note": "This is one small glass. Its step scatters from glass to glass by 0.6 to 1.2 V, depending on the layer, so only the mean of many is a prediction. A state's shares are as the DFT code divides it among the atoms, and another division would give other shares.", "zero_of_the_shifts": "The blank only adds HfO₂ to HfO₂, which should shift nothing, yet its vacuum step lies 0.26 ± 0.05 V from that of the stack with no layer, for an unknown cause. So the zero of these shifts is unsure by about that much, and those from the blank were mostly more negative than the measured ones.", "threshold_shift_of_all_cells_V": {"mean": -0.287, "standard_error": 0.081, "cells": 128, "mean_from_the_stack_with_no_layer": -0.023}, "r2SCAN": {"vacuum_step_hafnia_less_silica_eV": -1.5, "slab_gap_eV": 4.371, "highest_filled_state_shares": {"O": 0.94, "Si": 0.04, "Hf": 0.0, "Y": 0.02, "Sc": 0.0}, "lowest_empty_state_shares": {"O": 0.4, "Si": 0.0, "Hf": 0.53, "Y": 0.03, "Sc": 0.04}, "threshold_shift_V": -0.396, "largest_force_left_eV_per_angstrom": 0.1, "dopants": {"Sc": {"effective_coordination_number": 4.89, "oxygen_bond_angstrom": 2.058, "share_of_its_oxygens_on_Si": 0.32, "share_of_its_oxygens_on_Hf": 0.74}, "Y": {"effective_coordination_number": 5.47, "oxygen_bond_angstrom": 2.275, "share_of_its_oxygens_on_Si": 0.4, "share_of_its_oxygens_on_Hf": 0.6}}, "Si_O_Si_bridges": 42, "oxygens_on_one_Si": 12, "O_O_bonds": 0}, "structure_from_the_learned_potentials": {"cell_angstrom": [10.5, 10.5, 29.0], "elements": "O O O O Si Si O Si Si Si Si O O Si O O O O Si O O O Si O O O Si Si O Si Si Si Si O O O O Si O O O Si O Si O O O O Si O O O O O O Si Si O Si O O O O O Si O O O O Si O O Hf O O O O O O O O O O O O O O Hf O Hf O Hf O O Hf O O O O O Hf Hf O Hf O O O O O Hf O Hf Hf Hf O Hf O Hf O Hf O O O O O O Hf Hf Hf O Hf O O O Hf Hf Hf O O O O Hf Hf O Y Sc O O O O Y O O Sc O Sc O O Y O O Sc Y O", "tags": "11100110101111110100100100100100010101110111101110000011010011101010010111211112112221122211221212112121222222211222121212121112221211212112111211111111111111111111", "positions_angstrom": [[1.36, 3.285, 10.778], [10.174, 6.506, 14.209], [0.472, 4.11, 13.19], [1.158, 9.436, 7.394], [10.282, 9.322, 8.201], [3.122, 5.656, 14.697], [2.029, 9.328, 15.828], [3.871, 9.848, 6.709], [0.894, 2.824, 12.263], [7.702, 5.45, 6.66], [4.092, 0.121, 9.594], [2.751, 10.046, 13.349], [1.48, 5.834, 11.098], [9.711, 5.072, 13.598], [4.906, 0.882, 12.536], [9.982, 2.009, 12.157], [6.388, 6.367, 6.461], [9.89, 9.973, 12.292], [8.786, 3.986, 9.053], [4.925, 8.612, 6.539], [10.226, 4.634, 9.364], [4.45, 1.598, 9.03], [5.206, 7.167, 7.222], [9.418, 7.677, 11.544], [5.641, 7.363, 8.787], [8.546, 9.056, 5.621], [3.204, 9.934, 14.904], [4.771, 2.083, 7.517], [7.656, 3.997, 5.926], [1.205, 4.692, 9.996], [1.164, 9.407, 5.783], [3.706, 4.853, 8.117], [9.131, 0.048, 6.024], [4.763, 4.976, 9.356], [3.899, 6.18, 7.181], [7.935, 3.781, 10.419], [9.299, 10.493, 7.653], [7.366, 4.812, 11.555], [6.592, 9.428, 12.906], [7.157, 6.709, 14.679], [9.624, 7.906, 7.74], [0.012, 8.778, 11.269], [3.913, 6.985, 10.936], [8.951, 0.81, 12.486], [5.463, 10.055, 10.346], [0.422, 7.996, 5.374], [3.01, 0.295, 10.795], [3.028, 4.066, 14.62], [5.2, 6.396, 10.054], [3.931, 3.467, 7.285], [6.352, 2.299, 7.385], [4.395, 0.877, 6.474], [0.125, 0.099, 5.317], [2.744, 9.601, 5.524], [8.398, 0.791, 14.041], [3.209, 0.73, 12.349], [9.46, 7.758, 6.104], [1.55, 8.295, 11.657], [7.792, 2.586, 6.731], [8.871, 6.288, 5.884], [8.674, 5.371, 12.376], [7.57, 0.85, 11.562], [6.514, 6.086, 10.958], [8.246, 1.367, 5.741], [6.163, 10.491, 11.761], [8.867, 2.793, 7.942], [2.206, 1.958, 12.729], [2.251, 5.004, 8.816], [7.91, 5.144, 8.266], [2.466, 6.932, 11.761], [3.472, 9.816, 8.296], [0.042, 9.42, 9.779], [1.841, 2.433, 18.563], [0.441, 9.326, 19.72], [1.474, 9.426, 23.68], [9.776, 9.081, 15.108], [0.631, 4.017, 17.812], [5.714, 9.334, 19.546], [5.915, 4.178, 17.885], [6.716, 5.928, 23.683], [5.895, 7.488, 17.684], [4.709, 5.92, 15.143], [1.788, 7.676, 21.863], [9.532, 9.431, 23.63], [9.528, 5.935, 23.638], [8.91, 10.416, 17.788], [3.162, 2.516, 20.078], [5.569, 0.678, 23.252], [4.319, 4.186, 21.67], [8.161, 5.932, 22.161], [3.355, 1.033, 18.009], [4.54, 7.649, 19.546], [4.318, 0.678, 21.665], [7.044, 4.18, 21.867], [5.757, 7.65, 15.69], [7.043, 0.68, 21.867], [3.131, 5.843, 19.928], [4.274, 5.938, 23.628], [0.734, 0.827, 18.048], [2.116, 6.185, 15.902], [5.573, 4.18, 23.255], [4.673, 0.683, 19.528], [7.043, 7.68, 21.87], [4.562, 4.211, 19.548], [1.792, 0.678, 21.863], [9.571, 0.68, 21.677], [9.53, 2.43, 23.632], [6.717, 9.43, 23.683], [1.789, 4.182, 21.858], [2.906, 9.428, 22.147], [4.276, 9.431, 23.62], [9.835, 0.541, 19.557], [9.447, 0.463, 15.861], [0.326, 0.678, 23.258], [9.57, 4.182, 21.678], [5.568, 7.679, 23.256], [8.388, 9.446, 20.019], [0.327, 4.179, 23.259], [6.947, 9.395, 16.024], [0.324, 7.677, 23.261], [8.373, 7.581, 18.112], [1.473, 5.925, 23.681], [3.22, 7.56, 18.051], [1.473, 2.432, 23.674], [5.667, 2.477, 19.787], [3.268, 9.482, 19.982], [7.124, 2.564, 18.241], [2.909, 5.93, 22.15], [8.159, 9.43, 22.159], [4.276, 2.431, 23.619], [9.819, 4.212, 19.571], [6.717, 2.43, 23.679], [3.182, 4.078, 17.93], [8.254, 2.055, 16.573], [8.161, 2.43, 22.158], [9.806, 7.654, 19.507], [2.908, 2.431, 22.145], [8.406, 2.333, 19.822], [0.411, 2.469, 19.953], [9.571, 7.677, 21.677], [8.474, 5.871, 20.063], [1.968, 5.942, 18.116], [7.219, 9.32, 18.146], [4.318, 7.678, 21.667], [6.116, 0.55, 14.765], [6.605, 4.571, 14.506], [0.601, 7.559, 17.632], [6.195, 0.756, 17.986], [3.886, 0.862, 15.293], [5.686, 5.947, 19.803], [3.994, 2.902, 16.067], [0.486, 5.921, 19.574], [4.514, 8.97, 14.922], [9.694, 3.438, 16.314], [6.442, 4.112, 12.664], [0.666, 7.724, 15.601], [0.21, 1.904, 15.614], [8.522, 4.287, 17.976], [8.51, 8.071, 13.46], [8.783, 4.323, 14.739], [5.927, 2.809, 15.22], [7.19, 5.9, 18.47], [2.007, 9.49, 18.153], [2.773, 6.537, 13.329]]}, "structure_after_r2SCAN": {"cell_angstrom": [10.5, 10.5, 29.0], "elements": "O O O O Si Si O Si Si Si Si O O Si O O O O Si O O O Si O O O Si Si O Si Si Si Si O O O O Si O O O Si O Si O O O O Si O O O O O O Si Si O Si O O O O O Si O O O O Si O O Hf O O O O O O O O O O O O O O Hf O Hf O Hf O O Hf O O O O O Hf Hf O Hf O O O O O Hf O Hf Hf Hf O Hf O Hf O Hf O O O O O O Hf Hf Hf O Hf O O O Hf Hf Hf O O O O Hf Hf O Y Sc O O O O Y O O Sc O Sc O O Y O O Sc Y O", "tags": "11100110101111110100100100100100010101110111101110000011010011101010010111211112112221122211221212112121222222211222121212121112221211212112111211111111111111111111", "positions_angstrom": [[1.415, 3.202, 10.731], [10.133, 6.357, 14.074], [0.517, 4.019, 13.124], [1.158, 9.436, 7.394], [10.282, 9.322, 8.201], [3.161, 5.411, 14.449], [2.052, 9.162, 15.593], [3.871, 9.848, 6.709], [0.929, 2.72, 12.205], [7.702, 5.45, 6.66], [4.13, 0.106, 9.566], [2.866, 9.868, 13.17], [1.5, 5.748, 11.107], [9.702, 4.943, 13.424], [4.904, 0.91, 12.416], [9.98, 1.975, 12.091], [6.388, 6.367, 6.461], [10.007, 9.948, 12.247], [8.786, 3.986, 9.053], [4.925, 8.612, 6.539], [10.218, 4.605, 9.416], [4.45, 1.598, 9.03], [5.206, 7.167, 7.222], [9.369, 7.665, 11.575], [5.641, 7.363, 8.787], [8.546, 9.056, 5.621], [3.302, 9.692, 14.71], [4.771, 2.083, 7.517], [7.656, 3.997, 5.926], [1.222, 4.629, 9.99], [1.164, 9.407, 5.783], [3.706, 4.853, 8.117], [9.131, 0.048, 6.024], [4.777, 4.957, 9.336], [3.899, 6.18, 7.181], [7.848, 3.676, 10.326], [9.299, 10.493, 7.653], [7.329, 4.708, 11.47], [6.556, 9.427, 12.904], [7.142, 6.43, 14.438], [9.624, 7.906, 7.74], [0.003, 8.716, 11.251], [3.921, 6.963, 10.888], [9.016, 0.727, 12.453], [5.502, 10.039, 10.309], [0.422, 7.996, 5.374], [2.998, 0.233, 10.71], [3.113, 3.858, 14.109], [5.213, 6.373, 10.03], [3.931, 3.467, 7.285], [6.352, 2.299, 7.385], [4.395, 0.877, 6.474], [0.125, 0.099, 5.317], [2.744, 9.601, 5.524], [8.581, 0.607, 14.028], [3.247, 0.641, 12.252], [9.46, 7.758, 6.104], [1.536, 8.209, 11.6], [7.792, 2.586, 6.731], [8.871, 6.288, 5.884], [8.711, 5.206, 12.184], [7.617, 0.79, 11.57], [6.504, 6.029, 10.948], [8.246, 1.367, 5.741], [6.167, 10.495, 11.742], [8.867, 2.793, 7.942], [2.177, 1.787, 12.685], [2.251, 5.004, 8.816], [7.91, 5.144, 8.266], [2.479, 6.885, 11.691], [3.472, 9.816, 8.296], [0.029, 9.37, 9.771], [1.913, 2.056, 18.183], [0.512, 9.01, 19.423], [1.552, 9.051, 23.34], [9.92, 8.883, 14.99], [0.738, 3.74, 17.563], [5.799, 9.035, 19.186], [6.03, 3.92, 17.625], [6.794, 5.553, 23.343], [5.978, 7.132, 17.466], [4.717, 5.553, 15.034], [1.866, 7.301, 21.523], [9.609, 9.056, 23.29], [9.606, 5.56, 23.298], [8.958, 10.08, 17.488], [3.221, 2.162, 19.717], [5.647, 0.303, 22.912], [4.396, 3.81, 21.33], [8.238, 5.556, 21.821], [3.361, 0.576, 17.74], [4.638, 7.305, 19.221], [4.396, 0.303, 21.325], [7.122, 3.805, 21.527], [5.739, 7.311, 15.493], [7.121, 0.304, 21.527], [3.211, 5.466, 19.58], [4.352, 5.563, 23.288], [0.731, 0.446, 17.61], [2.113, 5.789, 15.666], [5.65, 3.805, 22.915], [4.747, 0.327, 19.175], [7.12, 7.305, 21.53], [4.645, 3.859, 19.21], [1.87, 0.303, 21.523], [9.649, 0.305, 21.337], [9.608, 2.054, 23.292], [6.795, 9.055, 23.343], [1.867, 3.807, 21.518], [2.984, 9.052, 21.807], [4.353, 9.056, 23.28], [9.879, 0.194, 19.228], [9.913, 0.275, 15.776], [0.404, 0.303, 22.918], [9.648, 3.807, 21.338], [5.646, 7.304, 22.916], [8.459, 9.079, 19.694], [0.404, 3.804, 22.919], [7.046, 8.916, 15.734], [0.402, 7.302, 22.921], [8.476, 7.223, 17.794], [1.551, 5.55, 23.341], [3.326, 7.205, 17.714], [1.551, 2.057, 23.334], [5.746, 2.098, 19.376], [3.369, 9.083, 19.678], [7.204, 2.262, 17.838], [2.987, 5.554, 21.81], [8.236, 9.055, 21.819], [4.354, 2.055, 23.279], [9.896, 3.866, 19.249], [6.795, 2.054, 23.339], [3.274, 3.681, 17.56], [8.597, 1.763, 16.367], [8.239, 2.054, 21.818], [9.9, 7.309, 19.192], [2.986, 2.056, 21.805], [8.461, 1.995, 19.459], [0.487, 2.069, 19.564], [9.649, 7.302, 21.337], [8.566, 5.51, 19.747], [2.032, 5.59, 17.831], [7.329, 8.948, 17.82], [4.396, 7.303, 21.327], [6.361, 0.342, 14.87], [6.684, 4.351, 14.403], [0.701, 7.236, 17.373], [6.277, 0.434, 17.466], [4.053, 0.578, 15.11], [5.758, 5.596, 19.552], [3.976, 2.688, 15.615], [0.564, 5.585, 19.299], [4.463, 8.584, 14.804], [9.873, 3.27, 16.014], [6.428, 3.966, 12.566], [0.771, 7.471, 15.335], [0.577, 1.838, 15.402], [8.618, 3.997, 17.643], [8.468, 8.034, 13.494], [8.791, 4.136, 14.538], [6.079, 2.576, 15.232], [7.262, 5.56, 18.199], [2.088, 9.112, 17.89], [2.806, 6.503, 13.264]]}, "run_times": ["melt and quench of 2 cells with the learned potential PET-MAD, 64 runs (164 atoms): 2,066 to 5,312 s each on 4 vCPUs (AMD EPYC, Intel Xeon).", "r²SCAN relaxation, 128 runs (164 atoms): 88 to 698 s each on 16 vCPUs (AMD EPYC, Intel Xeon).", "HSE06 single point, 4 runs (164 atoms): 453 to 908 s each on 16 vCPUs (AMD EPYC, Intel Xeon)."]}